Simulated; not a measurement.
{"material": "amorphous Si₀.₉Al₀.₁O₁.₉₅ on GaN", "family": "amorphous insulators on GaN and silicon carbide", "design": {"channel": "GaN", "host": "Si", "guest": "Al", "share": 0.1, "nitrogen": 0}, "what": "one periodic stack of amorphous Si₀.₉Al₀.₁O₁.₉₅ and GaN(0001), with two interfaces", "formula": "Al4Ga120H18N120O89Si37", "method": "Quenched from the melt with the learned potential PET-MAD, and partly relaxed in r²SCAN with the channel's inner planes held. The barriers use this stack's line-up, HSE06 edges for the channel, and dielectric-dependent PBE0 edges for the vibrating glass. The channel is two mirrored halves, whose backs are capped with hydrogen and face each other across a gap.", "check_against_measurements": {"summary": "Barriers for holes were compared with 18 photoemission values from three groups, mostly of simple oxides on GaN. A change of insulator within one group's values was 0.63 eV off, against 1.03 eV for predicting no change, but among the metal oxides alone it was hardly better than predicting no change. Barriers for electrons failed the same check (1.6 eV off, no better than no change), and oxynitrides, the interface's own dipole and the other properties are unchecked.", "properties": {"barrier for holes": {"bar": "missed, with an error in a change of 0.63 eV, where 0.5 was allowed and predicting no change gives 1.03", "least_change_taken_as_resolved": "0.65 eV"}}, "failed": {"barrier for electrons": "an error in a change of 1.63 eV, against a bar of 0.50 and 1.60 for predicting no change"}}, "caveats": ["The hybrid's gaps of these glasses can miss those of real films by about 2 eV either way. Silica's is 9.9 eV against a measured 8.9 (Afanas'ev and Stesmans, 2000), and MgO's barriers on GaN are 2.3 eV for holes and 0.1 for electrons, against a measured 1.2 and 2.8 (Supardan and colleagues, 2019)."], "caution": "Some of these results are doubtful; see the notes after them.", "against_photoemission": "This very pair wasn't compared. In the check's SiO₂ on GaN, the barrier for holes is within 0.1 eV of the median of 2 series of measurements (whose values span 1.2 eV). This design may miss by another amount.", "quench_ps": 13.8, "barriers_ev": {"electrons": 4.798, "holes": 1.363}, "r2scan_gap_at_one_k_point_ev": 1.407, "largest_force_left_ev_angstrom": 0.044, "structure_from_learned_potential": {"lattice_angstrom": [[9.567, 5.524, 0.0], [-9.567, 5.524, 0.0], [0.0, 0.0, 47.478]], "sites_fractional": [["Ga", 0.9747, 0.4958, 0.5944], ["Ga", 0.1679, 0.8313, 0.5897], ["Ga", 0.0002, 0.9868, 0.5945], ["Ga", 0.162, 0.3322, 0.5876], ["Ga", 0.326, 0.6602, 0.5916], ["Ga", 0.3393, 0.1776, 0.5961], ["Ga", 0.5031, 0.4995, 0.5913], ["Ga", 0.6654, 0.8316, 0.5845], ["Ga", 0.4959, 0.9963, 0.5919], ["Ga", 0.6766, 0.331, 0.5895], ["Ga", 0.8419, 0.6659, 0.5879], ["Ga", 0.8278, 0.1571, 0.5898], ["N", 0.1563, 0.6572, 0.5784], ["N", 0.3317, 0.006, 0.579], ["N", 0.1635, 0.1633, 0.5808], ["N", 0.3314, 0.4969, 0.5777], ["N", 0.4963, 0.8281, 0.5773], ["N", 0.5062, 0.3331, 0.5786], ["N", 0.6709, 0.6667, 0.5779], ["N", 0.8382, 0.9942, 0.5778], ["N", 0.6604, 0.1571, 0.5766], ["N", 0.826, 0.4972, 0.5735], ["N", 0.0056, 0.8351, 0.5752], ["N", 0.9954, 0.3336, 0.5789], ["Ga", 0.1638, 0.6647, 0.537], ["Ga", 0.333, 0.0018, 0.5373], ["Ga", 0.1666, 0.1645, 0.5374], ["Ga", 0.3336, 0.5005, 0.5361], ["Ga", 0.4981, 0.8332, 0.5357], ["Ga", 0.5009, 0.3324, 0.5371], ["Ga", 0.6674, 0.6651, 0.5356], ["Ga", 0.8362, 0.0005, 0.5359], ["Ga", 0.665, 0.1654, 0.536], ["Ga", 0.8332, 0.4993, 0.5344], ["Ga", 0.0013, 0.8343, 0.5354], ["Ga", 0.999, 0.3348, 0.5366], ["N", 0.0, 0.5, 0.5228], ["N", 0.1667, 0.8333, 0.5228], ["N", 0.0, 0.0, 0.5228], ["N", 0.1667, 0.3333, 0.5228], ["N", 0.3333, 0.6667, 0.5228], ["N", 0.3333, 0.1667, 0.5228], ["N", 0.5, 0.5, 0.5228], ["N", 0.6667, 0.8333, 0.5228], ["N", 0.5, 0.0, 0.5228], ["N", 0.6667, 0.3333, 0.5228], ["N", 0.8333, 0.6667, 0.5228], ["N", 0.8333, 0.1667, 0.5228], ["Ga", 0.0, 0.5, 0.4816], ["Ga", 0.1667, 0.8333, 0.4816], ["Ga", 0.0, 0.0, 0.4816], ["Ga", 0.1667, 0.3333, 0.4816], ["Ga", 0.3333, 0.6667, 0.4816], ["Ga", 0.3333, 0.1667, 0.4816], ["Ga", 0.5, 0.5, 0.4816], ["Ga", 0.6667, 0.8333, 0.4816], ["Ga", 0.5, 0.0, 0.4816], ["Ga", 0.6667, 0.3333, 0.4816], ["Ga", 0.8333, 0.6667, 0.4816], ["Ga", 0.8333, 0.1667, 0.4816], ["N", 0.1667, 0.6667, 0.4681], ["N", 0.3333, 1.0, 0.4681], ["N", 0.1667, 0.1667, 0.4681], ["N", 0.3333, 0.5, 0.4681], ["N", 0.5, 0.8333, 0.4681], ["N", 0.5, 0.3333, 0.4681], ["N", 0.6667, 0.6667, 0.4681], ["N", 0.8333, 1.0, 0.4681], ["N", 0.6667, 0.1667, 0.4681], ["N", 0.8333, 0.5, 0.4681], ["N", 0.0, 0.8333, 0.4681], ["N", 1.0, 0.3333, 0.4681], ["Ga", 0.1667, 0.6667, 0.4269], ["Ga", 0.3333, 1.0, 0.4269], ["Ga", 0.1667, 0.1667, 0.4269], ["Ga", 0.3333, 0.5, 0.4269], ["Ga", 0.5, 0.8333, 0.4269], ["Ga", 0.5, 0.3333, 0.4269], ["Ga", 0.6667, 0.6667, 0.4269], ["Ga", 0.8333, 1.0, 0.4269], ["Ga", 0.6667, 0.1667, 0.4269], ["Ga", 0.8333, 0.5, 0.4269], ["Ga", 0.0, 0.8333, 0.4269], ["Ga", 1.0, 0.3333, 0.4269], ["N", 0.0, 0.5, 0.4134], ["N", 0.1667, 0.8333, 0.4134], ["N", 0.0, 0.0, 0.4134], ["N", 0.1667, 0.3333, 0.4134], ["N", 0.3333, 0.6667, 0.4134], ["N", 0.3333, 0.1667, 0.4134], ["N", 0.5, 0.5, 0.4134], ["N", 0.6667, 0.8333, 0.4134], ["N", 0.5, 0.0, 0.4134], ["N", 0.6667, 0.3333, 0.4134], ["N", 0.8333, 0.6667, 0.4134], ["N", 0.8333, 0.1667, 0.4134], ["Ga", 0.0, 0.5, 0.3722], ["Ga", 0.1667, 0.8333, 0.3722], ["Ga", 0.0, 0.0, 0.3722], ["Ga", 0.1667, 0.3333, 0.3722], ["Ga", 0.3333, 0.6667, 0.3722], ["Ga", 0.3333, 0.1667, 0.3722], ["Ga", 0.5, 0.5, 0.3722], ["Ga", 0.6667, 0.8333, 0.3722], ["Ga", 0.5, 0.0, 0.3722], ["Ga", 0.6667, 0.3333, 0.3722], ["Ga", 0.8333, 0.6667, 0.3722], ["Ga", 0.8333, 0.1667, 0.3722], ["N", 0.1667, 0.6667, 0.3587], ["N", 0.3333, 1.0, 0.3587], ["N", 0.1667, 0.1667, 0.3587], ["N", 0.3333, 0.5, 0.3587], ["N", 0.5, 0.8333, 0.3587], ["N", 0.5, 0.3333, 0.3587], ["N", 0.6667, 0.6667, 0.3587], ["N", 0.8333, 1.0, 0.3587], ["N", 0.6667, 0.1667, 0.3587], ["N", 0.8333, 0.5, 0.3587], ["N", 0.0, 0.8333, 0.3587], ["N", 1.0, 0.3333, 0.3587], ["H", 0.3333, 1.0, 0.3372], ["H", 0.1667, 0.1667, 0.3372], ["H", 0.3333, 0.5, 0.3372], ["H", 0.5, 0.8333, 0.3372], ["H", 0.6667, 0.6667, 0.3372], ["H", 0.6667, 0.1667, 0.3372], ["H", 0.8333, 0.5, 0.3372], ["H", 0.0, 0.8333, 0.3372], ["H", 1.0, 0.3333, 0.3372], ["Ga", 0.999, 0.4965, 0.0002], ["Ga", 0.1633, 0.8306, 0.9995], ["Ga", 0.0047, 0.0063, 0.9973], ["Ga", 0.1673, 0.336, 0.9992], ["Ga", 0.3423, 0.6858, 0.002], ["Ga", 0.3335, 0.1631, 0.0025], ["Ga", 0.5001, 0.4978, 0.0036], ["Ga", 0.678, 0.8373, 0.9999], ["Ga", 0.4911, 0.9904, 0.0009], ["Ga", 0.6685, 0.3353, 0.0023], ["Ga", 0.8363, 0.6634, 0.9979], ["Ga", 0.8326, 0.1661, 0.0021], ["N", 0.1682, 0.6675, 0.0134], ["N", 0.3273, 0.9927, 0.0147], ["N", 0.1697, 0.1711, 0.0132], ["N", 0.3366, 0.5093, 0.0115], ["N", 0.514, 0.8369, 0.0152], ["N", 0.4978, 0.3337, 0.0156], ["N", 0.6696, 0.6638, 0.0122], ["N", 0.841, 0.003, 0.0139], ["N", 0.6584, 0.1612, 0.0133], ["N", 0.836, 0.5005, 0.0146], ["N", 0.0002, 0.8366, 0.0119], ["N", 0.0029, 0.3344, 0.0139], ["Ga", 0.1662, 0.6669, 0.0548], ["Ga", 0.3322, 0.9984, 0.0553], ["Ga", 0.1661, 0.1666, 0.0543], ["Ga", 0.333, 0.5008, 0.0547], ["Ga", 0.5026, 0.8342, 0.0556], ["Ga", 0.4998, 0.333, 0.056], ["Ga", 0.6685, 0.6671, 0.0544], ["Ga", 0.8352, 0.0005, 0.0547], ["Ga", 0.6652, 0.1656, 0.0548], ["Ga", 0.8342, 0.5009, 0.0549], ["Ga", 0.0002, 0.8345, 0.0537], ["Ga", 0.0007, 0.334, 0.0548], ["N", 0.0, 0.5, 0.0682], ["N", 0.1667, 0.8333, 0.0682], ["N", 0.0, 0.0, 0.0682], ["N", 0.1667, 0.3333, 0.0682], ["N", 0.3333, 0.6667, 0.0682], ["N", 0.3333, 0.1667, 0.0682], ["N", 0.5, 0.5, 0.0682], ["N", 0.6667, 0.8333, 0.0682], ["N", 0.5, 0.0, 0.0682], ["N", 0.6667, 0.3333, 0.0682], ["N", 0.8333, 0.6667, 0.0682], ["N", 0.8333, 0.1667, 0.0682], ["Ga", 0.0, 0.5, 0.1094], ["Ga", 0.1667, 0.8333, 0.1094], ["Ga", 0.0, 0.0, 0.1094], ["Ga", 0.1667, 0.3333, 0.1094], ["Ga", 0.3333, 0.6667, 0.1094], ["Ga", 0.3333, 0.1667, 0.1094], ["Ga", 0.5, 0.5, 0.1094], ["Ga", 0.6667, 0.8333, 0.1094], ["Ga", 0.5, 0.0, 0.1094], ["Ga", 0.6667, 0.3333, 0.1094], ["Ga", 0.8333, 0.6667, 0.1094], ["Ga", 0.8333, 0.1667, 0.1094], ["N", 0.1667, 0.6667, 0.1229], ["N", 0.3333, 1.0, 0.1229], ["N", 0.1667, 0.1667, 0.1229], ["N", 0.3333, 0.5, 0.1229], ["N", 0.5, 0.8333, 0.1229], ["N", 0.5, 0.3333, 0.1229], ["N", 0.6667, 0.6667, 0.1229], ["N", 0.8333, 1.0, 0.1229], ["N", 0.6667, 0.1667, 0.1229], ["N", 0.8333, 0.5, 0.1229], ["N", 0.0, 0.8333, 0.1229], ["N", 1.0, 0.3333, 0.1229], ["Ga", 0.1667, 0.6667, 0.1641], ["Ga", 0.3333, 1.0, 0.1641], ["Ga", 0.1667, 0.1667, 0.1641], ["Ga", 0.3333, 0.5, 0.1641], ["Ga", 0.5, 0.8333, 0.1641], ["Ga", 0.5, 0.3333, 0.1641], ["Ga", 0.6667, 0.6667, 0.1641], ["Ga", 0.8333, 1.0, 0.1641], ["Ga", 0.6667, 0.1667, 0.1641], ["Ga", 0.8333, 0.5, 0.1641], ["Ga", 0.0, 0.8333, 0.1641], ["Ga", 1.0, 0.3333, 0.1641], ["N", 0.0, 0.5, 0.1776], ["N", 0.1667, 0.8333, 0.1776], ["N", 0.0, 0.0, 0.1776], ["N", 0.1667, 0.3333, 0.1776], ["N", 0.3333, 0.6667, 0.1776], ["N", 0.3333, 0.1667, 0.1776], ["N", 0.5, 0.5, 0.1776], ["N", 0.6667, 0.8333, 0.1776], ["N", 0.5, 0.0, 0.1776], ["N", 0.6667, 0.3333, 0.1776], ["N", 0.8333, 0.6667, 0.1776], ["N", 0.8333, 0.1667, 0.1776], ["Ga", 0.0, 0.5, 0.2188], ["Ga", 0.1667, 0.8333, 0.2188], ["Ga", 0.0, 0.0, 0.2188], ["Ga", 0.1667, 0.3333, 0.2188], ["Ga", 0.3333, 0.6667, 0.2188], ["Ga", 0.3333, 0.1667, 0.2188], ["Ga", 0.5, 0.5, 0.2188], ["Ga", 0.6667, 0.8333, 0.2188], ["Ga", 0.5, 0.0, 0.2188], ["Ga", 0.6667, 0.3333, 0.2188], ["Ga", 0.8333, 0.6667, 0.2188], ["Ga", 0.8333, 0.1667, 0.2188], ["N", 0.1667, 0.6667, 0.2323], ["N", 0.3333, 1.0, 0.2323], ["N", 0.1667, 0.1667, 0.2323], ["N", 0.3333, 0.5, 0.2323], ["N", 0.5, 0.8333, 0.2323], ["N", 0.5, 0.3333, 0.2323], ["N", 0.6667, 0.6667, 0.2323], ["N", 0.8333, 1.0, 0.2323], ["N", 0.6667, 0.1667, 0.2323], ["N", 0.8333, 0.5, 0.2323], ["N", 0.0, 0.8333, 0.2323], ["N", 1.0, 0.3333, 0.2323], ["H", 0.3333, 1.0, 0.2538], ["H", 0.1667, 0.1667, 0.2538], ["H", 0.3333, 0.5, 0.2538], ["H", 0.5, 0.8333, 0.2538], ["H", 0.6667, 0.6667, 0.2538], ["H", 0.6667, 0.1667, 0.2538], ["H", 0.8333, 0.5, 0.2538], ["H", 0.0, 0.8333, 0.2538], ["H", 1.0, 0.3333, 0.2538], ["O", 0.182, 0.8297, 0.6322], ["O", 0.9839, 0.6224, 0.9134], ["O", 0.3639, 0.2452, 0.6324], ["Si", 0.9748, 0.7896, 0.7034], ["O", 0.9908, 0.3494, 0.8488], ["O", 0.1365, 0.8627, 0.7131], ["O", 0.2374, 0.5292, 0.7915], ["O", 0.1488, 0.7955, 0.7667], ["Si", 0.0489, 0.0884, 0.9278], ["O", 0.6918, 0.1706, 0.7254], ["O", 0.365, 0.9416, 0.9187], ["O", 0.6923, 0.7347, 0.8207], ["Si", 0.8819, 0.8636, 0.8865], ["O", 0.1389, 0.2209, 0.8679], ["Si", 0.7677, 0.5658, 0.7478], ["O", 0.7892, 0.0029, 0.8101], ["O", 0.8927, 0.6748, 0.7279], ["O", 0.1808, 0.3538, 0.9608], ["O", 0.7936, 0.4365, 0.7557], ["O", 0.9108, 0.5284, 0.8577], ["O", 0.8784, 0.9303, 0.8564], ["O", 0.873, 0.6709, 0.9603], ["O", 0.3595, 0.8681, 0.73], ["O", 0.2435, 0.2817, 0.7697], ["O", 0.651, 0.3725, 0.9659], ["Si", 0.6294, 0.5959, 0.8007], ["O", 0.0979, 0.4095, 0.6972], ["Si", 0.3302, 0.8225, 0.6425], ["O", 0.6786, 0.0006, 0.9263], ["O", 0.6518, 0.9697, 0.7616], ["O", 0.8751, 0.7196, 0.8791], ["Si", 0.4639, 0.3218, 0.8356], ["O", 0.8293, 0.1843, 0.9653], ["O", 0.7274, 0.8498, 0.9632], ["O", 0.3436, 0.813, 0.6758], ["O", 0.3191, 0.2544, 0.8186], ["O", 0.3119, 0.6813, 0.6288], ["Si", 0.4522, 0.0422, 0.8255], ["Si", 0.1306, 0.4837, 0.7279], ["O", 0.632, 0.3446, 0.6985], ["Si", 0.6646, 0.2874, 0.9032], ["O", 0.8584, 0.0698, 0.725], ["O", 0.4243, 0.9428, 0.8564], ["Al", 0.208, 0.9552, 0.7827], ["O", 0.5114, 0.7222, 0.9316], ["O", 0.7268, 0.4504, 0.8956], ["O", 0.5004, 0.5214, 0.6284], ["Si", 0.2983, 0.8285, 0.9425], ["O", 0.5924, 0.1602, 0.8821], ["Si", 0.6703, 0.8514, 0.9323], ["O", 0.1446, 0.795, 0.9569], ["O", 0.2616, 0.4644, 0.8432], ["Si", 0.0126, 0.7824, 0.6409], ["O", 0.7501, 0.2344, 0.6713], ["Si", 0.1161, 0.3152, 0.8441], ["O", 0.486, 0.0723, 0.69], ["O", 0.1291, 0.6276, 0.7243], ["Si", 0.4696, 0.8194, 0.8555], ["Si", 0.2898, 0.3731, 0.9371], ["O", 0.798, 0.1214, 0.6269], ["O", 0.5097, 0.2035, 0.8341], ["Si", 0.3716, 0.6509, 0.9129], ["O", 0.4719, 0.4293, 0.6787], ["Si", 0.27, 0.2123, 0.8807], ["O", 0.9291, 0.6478, 0.6198], ["Si", 0.7505, 0.8872, 0.8342], ["O", 0.9277, 0.4596, 0.8032], ["Al", 0.3274, 0.4788, 0.769], ["O", 0.02, 0.9697, 0.9049], ["O", 0.7896, 0.2754, 0.9186], ["Si", 0.098, 0.3298, 0.6689], ["Si", 0.7025, 0.0282, 0.7296], ["O", 0.6291, 0.5302, 0.7291], ["Si", 0.5004, 0.2928, 0.9515], ["O", 0.2232, 0.2211, 0.9179], ["O", 0.635, 0.8886, 0.8559], ["O", 0.9931, 0.9112, 0.6299], ["O", 0.1026, 0.024, 0.7943], ["O", 0.0258, 0.1668, 0.6739], ["Si", 0.877, 0.5798, 0.8865], ["O", 0.5877, 0.4669, 0.8236], ["O", 0.3931, 0.8542, 0.971], ["Si", 0.8127, 0.1558, 0.9326], ["O", 0.7971, 0.2192, 0.7824], ["O", 0.2804, 0.5051, 0.7364], ["Si", 0.2678, 0.1865, 0.7427], ["O", 0.3977, 0.72, 0.8825], ["O", 0.0496, 0.0437, 0.9596], ["O", 0.0782, 0.233, 0.8145], ["O", 0.9745, 0.7228, 0.672], ["O", 0.1322, 0.1241, 0.7246], ["Si", 0.6395, 0.2052, 0.6964], ["Al", 0.9835, 0.0652, 0.7045], ["Si", 0.9888, 0.6404, 0.9472], ["O", 0.7526, 0.6222, 0.7786], ["O", 0.9527, 0.1564, 0.9208], ["O", 0.4376, 0.4039, 0.952], ["O", 0.3111, 0.0879, 0.7588], ["Si", 0.8353, 0.2651, 0.6428], ["O", 0.0043, 0.3632, 0.6459], ["Si", 0.7053, 0.0577, 0.7904], ["O", 0.2816, 0.0755, 0.8803], ["Si", 0.3954, 0.3907, 0.6483], ["O", 0.147, 0.6164, 0.834], ["O", 0.4179, 0.3369, 0.8684], ["Si", 0.191, 0.7864, 0.7349], ["Si", 0.4435, 0.9155, 0.7009], ["O", 0.4919, 0.5563, 0.7833], ["O", 0.0095, 0.3961, 0.7519], ["O", 0.7519, 0.8252, 0.9073], ["O", 0.4005, 0.3039, 0.7264], ["Si", 0.8849, 0.3805, 0.7723], ["O", 0.2602, 0.6755, 0.9305], ["O", 0.8066, 0.363, 0.6198], ["Si", 0.2681, 0.5872, 0.8223], ["O", 0.5732, 0.0308, 0.8097], ["O", 0.3828, 0.1518, 0.9664], ["Al", 0.4161, 0.0412, 0.8881], ["O", 0.4573, 0.9623, 0.629], ["Si", 0.1791, 0.1869, 0.7992], ["Si", 0.9887, 0.4856, 0.8347], ["O", 0.3148, 0.4844, 0.9128], ["O", 0.4142, 0.7303, 0.8272], ["O", 0.2458, 0.3874, 0.6514], ["O", 0.0018, 0.5184, 0.9625], ["O", 0.5198, 0.2522, 0.9203], ["O", 0.5889, 0.9162, 0.7069], ["O", 0.3043, 0.9643, 0.812], ["Si", 0.5319, 0.4045, 0.7078], ["O", 0.9165, 0.8905, 0.6973]]}, "structure_after_r2scan": {"lattice_angstrom": [[9.567, 5.524, 0.0], [-9.567, 5.524, 0.0], [0.0, 0.0, 47.478]], "sites_fractional": [["Ga", 0.9775, 0.499, 0.5949], ["Ga", 0.1684, 0.8318, 0.5897], ["Ga", 0.0013, 0.9878, 0.5939], ["Ga", 0.1667, 0.3369, 0.5947], ["Ga", 0.3273, 0.6617, 0.5912], ["Ga", 0.3364, 0.1746, 0.595], ["Ga", 0.5026, 0.4999, 0.5911], ["Ga", 0.6667, 0.8328, 0.5854], ["Ga", 0.498, 0.9976, 0.5917], ["Ga", 0.672, 0.3303, 0.5892], ["Ga", 0.8437, 0.6652, 0.5879], ["Ga", 0.8289, 0.1598, 0.5903], ["N", 0.1582, 0.6596, 0.5781], ["N", 0.3324, 0.0055, 0.5787], ["N", 0.1627, 0.1665, 0.5811], ["N", 0.3314, 0.4971, 0.5783], ["N", 0.4981, 0.8292, 0.5772], ["N", 0.5035, 0.3329, 0.5781], ["N", 0.6721, 0.6673, 0.5783], ["N", 0.8386, 0.9961, 0.5781], ["N", 0.6614, 0.1582, 0.5762], ["N", 0.8269, 0.4962, 0.5737], ["N", 0.0059, 0.8349, 0.5749], ["N", 0.9991, 0.3363, 0.5806], ["Ga", 0.1639, 0.6648, 0.537], ["Ga", 0.3331, 0.0018, 0.5372], ["Ga", 0.1663, 0.1669, 0.5382], ["Ga", 0.332, 0.4991, 0.5369], ["Ga", 0.4983, 0.8332, 0.5359], ["Ga", 0.5006, 0.3323, 0.537], ["Ga", 0.6674, 0.6652, 0.536], ["Ga", 0.8362, 0.001, 0.5362], ["Ga", 0.6653, 0.1655, 0.536], ["Ga", 0.8336, 0.4992, 0.5346], ["Ga", 0.0015, 0.8344, 0.5353], ["Ga", 0.0013, 0.3356, 0.538], ["N", 0.0, 0.5, 0.5228], ["N", 0.1667, 0.8333, 0.5228], ["N", 0.0, 0.0, 0.5228], ["N", 0.1667, 0.3333, 0.5228], ["N", 0.3333, 0.6667, 0.5228], ["N", 0.3333, 0.1667, 0.5228], ["N", 0.5, 0.5, 0.5228], ["N", 0.6667, 0.8333, 0.5228], ["N", 0.5, 0.0, 0.5228], ["N", 0.6667, 0.3333, 0.5228], ["N", 0.8333, 0.6667, 0.5228], ["N", 0.8333, 0.1667, 0.5228], ["Ga", 0.0, 0.5, 0.4816], ["Ga", 0.1667, 0.8333, 0.4816], ["Ga", 0.0, 0.0, 0.4816], ["Ga", 0.1667, 0.3333, 0.4816], ["Ga", 0.3333, 0.6667, 0.4816], ["Ga", 0.3333, 0.1667, 0.4816], ["Ga", 0.5, 0.5, 0.4816], ["Ga", 0.6667, 0.8333, 0.4816], ["Ga", 0.5, 0.0, 0.4816], ["Ga", 0.6667, 0.3333, 0.4816], ["Ga", 0.8333, 0.6667, 0.4816], ["Ga", 0.8333, 0.1667, 0.4816], ["N", 0.1667, 0.6667, 0.4681], ["N", 0.3333, 1.0, 0.4681], ["N", 0.1667, 0.1667, 0.4681], ["N", 0.3333, 0.5, 0.4681], ["N", 0.5, 0.8333, 0.4681], ["N", 0.5, 0.3333, 0.4681], ["N", 0.6667, 0.6667, 0.4681], ["N", 0.8333, 1.0, 0.4681], ["N", 0.6667, 0.1667, 0.4681], ["N", 0.8333, 0.5, 0.4681], ["N", 0.0, 0.8333, 0.4681], ["N", 1.0, 0.3333, 0.4681], ["Ga", 0.1667, 0.6667, 0.4269], ["Ga", 0.3333, 1.0, 0.4269], ["Ga", 0.1667, 0.1667, 0.4269], ["Ga", 0.3333, 0.5, 0.4269], ["Ga", 0.5, 0.8333, 0.4269], ["Ga", 0.5, 0.3333, 0.4269], ["Ga", 0.6667, 0.6667, 0.4269], ["Ga", 0.8333, 1.0, 0.4269], ["Ga", 0.6667, 0.1667, 0.4269], ["Ga", 0.8333, 0.5, 0.4269], ["Ga", 0.0, 0.8333, 0.4269], ["Ga", 1.0, 0.3333, 0.4269], ["N", 0.0, 0.5, 0.4134], ["N", 0.1667, 0.8333, 0.4134], ["N", 0.0, 0.0, 0.4134], ["N", 0.1667, 0.3333, 0.4134], ["N", 0.3333, 0.6667, 0.4134], ["N", 0.3333, 0.1667, 0.4134], ["N", 0.5, 0.5, 0.4134], ["N", 0.6667, 0.8333, 0.4134], ["N", 0.5, 0.0, 0.4134], ["N", 0.6667, 0.3333, 0.4134], ["N", 0.8333, 0.6667, 0.4134], ["N", 0.8333, 0.1667, 0.4134], ["Ga", 0.0, 0.5, 0.3722], ["Ga", 0.1667, 0.8333, 0.3722], ["Ga", 0.0, 0.0, 0.3722], ["Ga", 0.1667, 0.3333, 0.3722], ["Ga", 0.3333, 0.6667, 0.3722], ["Ga", 0.3333, 0.1667, 0.3722], ["Ga", 0.5, 0.5, 0.3722], ["Ga", 0.6667, 0.8333, 0.3722], ["Ga", 0.5, 0.0, 0.3722], ["Ga", 0.6667, 0.3333, 0.3722], ["Ga", 0.8333, 0.6667, 0.3722], ["Ga", 0.8333, 0.1667, 0.3722], ["N", 0.1667, 0.6667, 0.3587], ["N", 0.3333, 1.0, 0.3587], ["N", 0.1667, 0.1667, 0.3587], ["N", 0.3333, 0.5, 0.3587], ["N", 0.5, 0.8333, 0.3587], ["N", 0.5, 0.3333, 0.3587], ["N", 0.6667, 0.6667, 0.3587], ["N", 0.8333, 1.0, 0.3587], ["N", 0.6667, 0.1667, 0.3587], ["N", 0.8333, 0.5, 0.3587], ["N", 0.0, 0.8333, 0.3587], ["N", 1.0, 0.3333, 0.3587], ["H", 0.3333, 1.0, 0.3372], ["H", 0.1667, 0.1667, 0.3372], ["H", 0.3333, 0.5, 0.3372], ["H", 0.5, 0.8333, 0.3372], ["H", 0.6667, 0.6667, 0.3372], ["H", 0.6667, 0.1667, 0.3372], ["H", 0.8333, 0.5, 0.3372], ["H", 0.0, 0.8333, 0.3372], ["H", 1.0, 0.3333, 0.3372], ["Ga", 0.9977, 0.4974, 0.9992], ["Ga", 0.1636, 0.8323, 0.9985], ["Ga", 0.004, 0.008, 0.9963], ["Ga", 0.166, 0.3372, 0.9988], ["Ga", 0.3397, 0.6834, 0.0021], ["Ga", 0.3333, 0.1647, 0.002], ["Ga", 0.4991, 0.4977, 0.0023], ["Ga", 0.6763, 0.8381, 0.9994], ["Ga", 0.4894, 0.9919, 1.0], ["Ga", 0.6673, 0.3365, 0.0018], ["Ga", 0.8353, 0.6645, 0.9973], ["Ga", 0.8318, 0.168, 0.0015], ["N", 0.1672, 0.6689, 0.013], ["N", 0.3266, 0.9946, 0.0143], ["N", 0.1688, 0.1722, 0.0128], ["N", 0.336, 0.509, 0.0117], ["N", 0.5113, 0.8375, 0.0145], ["N", 0.4969, 0.3345, 0.0156], ["N", 0.6686, 0.6648, 0.0118], ["N", 0.84, 0.0046, 0.0134], ["N", 0.6574, 0.1622, 0.013], ["N", 0.8354, 0.5016, 0.0143], ["N", 0.0001, 0.8383, 0.0114], ["N", 0.0024, 0.3363, 0.0138], ["Ga", 0.1658, 0.667, 0.0545], ["Ga", 0.332, 0.9986, 0.055], ["Ga", 0.166, 0.1668, 0.054], ["Ga", 0.3331, 0.5006, 0.0545], ["Ga", 0.5025, 0.8345, 0.0552], ["Ga", 0.4996, 0.3332, 0.0558], ["Ga", 0.6681, 0.6668, 0.054], ["Ga", 0.8354, 0.0009, 0.0543], ["Ga", 0.6648, 0.1656, 0.0544], ["Ga", 0.8341, 0.501, 0.0546], ["Ga", 0.0002, 0.8348, 0.0533], ["Ga", 0.0007, 0.3344, 0.0545], ["N", 0.0, 0.5, 0.0682], ["N", 0.1667, 0.8333, 0.0682], ["N", 0.0, 0.0, 0.0682], ["N", 0.1667, 0.3333, 0.0682], ["N", 0.3333, 0.6667, 0.0682], ["N", 0.3333, 0.1667, 0.0682], ["N", 0.5, 0.5, 0.0682], ["N", 0.6667, 0.8333, 0.0682], ["N", 0.5, 0.0, 0.0682], ["N", 0.6667, 0.3333, 0.0682], ["N", 0.8333, 0.6667, 0.0682], ["N", 0.8333, 0.1667, 0.0682], ["Ga", 0.0, 0.5, 0.1094], ["Ga", 0.1667, 0.8333, 0.1094], ["Ga", 0.0, 0.0, 0.1094], ["Ga", 0.1667, 0.3333, 0.1094], ["Ga", 0.3333, 0.6667, 0.1094], ["Ga", 0.3333, 0.1667, 0.1094], ["Ga", 0.5, 0.5, 0.1094], ["Ga", 0.6667, 0.8333, 0.1094], ["Ga", 0.5, 0.0, 0.1094], ["Ga", 0.6667, 0.3333, 0.1094], ["Ga", 0.8333, 0.6667, 0.1094], ["Ga", 0.8333, 0.1667, 0.1094], ["N", 0.1667, 0.6667, 0.1229], ["N", 0.3333, 1.0, 0.1229], ["N", 0.1667, 0.1667, 0.1229], ["N", 0.3333, 0.5, 0.1229], ["N", 0.5, 0.8333, 0.1229], ["N", 0.5, 0.3333, 0.1229], ["N", 0.6667, 0.6667, 0.1229], ["N", 0.8333, 1.0, 0.1229], ["N", 0.6667, 0.1667, 0.1229], ["N", 0.8333, 0.5, 0.1229], ["N", 0.0, 0.8333, 0.1229], ["N", 1.0, 0.3333, 0.1229], ["Ga", 0.1667, 0.6667, 0.1641], ["Ga", 0.3333, 1.0, 0.1641], ["Ga", 0.1667, 0.1667, 0.1641], ["Ga", 0.3333, 0.5, 0.1641], ["Ga", 0.5, 0.8333, 0.1641], ["Ga", 0.5, 0.3333, 0.1641], ["Ga", 0.6667, 0.6667, 0.1641], ["Ga", 0.8333, 1.0, 0.1641], ["Ga", 0.6667, 0.1667, 0.1641], ["Ga", 0.8333, 0.5, 0.1641], ["Ga", 0.0, 0.8333, 0.1641], ["Ga", 1.0, 0.3333, 0.1641], ["N", 0.0, 0.5, 0.1776], ["N", 0.1667, 0.8333, 0.1776], ["N", 0.0, 0.0, 0.1776], ["N", 0.1667, 0.3333, 0.1776], ["N", 0.3333, 0.6667, 0.1776], ["N", 0.3333, 0.1667, 0.1776], ["N", 0.5, 0.5, 0.1776], ["N", 0.6667, 0.8333, 0.1776], ["N", 0.5, 0.0, 0.1776], ["N", 0.6667, 0.3333, 0.1776], ["N", 0.8333, 0.6667, 0.1776], ["N", 0.8333, 0.1667, 0.1776], ["Ga", 0.0, 0.5, 0.2188], ["Ga", 0.1667, 0.8333, 0.2188], ["Ga", 0.0, 0.0, 0.2188], ["Ga", 0.1667, 0.3333, 0.2188], ["Ga", 0.3333, 0.6667, 0.2188], ["Ga", 0.3333, 0.1667, 0.2188], ["Ga", 0.5, 0.5, 0.2188], ["Ga", 0.6667, 0.8333, 0.2188], ["Ga", 0.5, 0.0, 0.2188], ["Ga", 0.6667, 0.3333, 0.2188], ["Ga", 0.8333, 0.6667, 0.2188], ["Ga", 0.8333, 0.1667, 0.2188], ["N", 0.1667, 0.6667, 0.2323], ["N", 0.3333, 1.0, 0.2323], ["N", 0.1667, 0.1667, 0.2323], ["N", 0.3333, 0.5, 0.2323], ["N", 0.5, 0.8333, 0.2323], ["N", 0.5, 0.3333, 0.2323], ["N", 0.6667, 0.6667, 0.2323], ["N", 0.8333, 1.0, 0.2323], ["N", 0.6667, 0.1667, 0.2323], ["N", 0.8333, 0.5, 0.2323], ["N", 0.0, 0.8333, 0.2323], ["N", 1.0, 0.3333, 0.2323], ["H", 0.3333, 1.0, 0.2538], ["H", 0.1667, 0.1667, 0.2538], ["H", 0.3333, 0.5, 0.2538], ["H", 0.5, 0.8333, 0.2538], ["H", 0.6667, 0.6667, 0.2538], ["H", 0.6667, 0.1667, 0.2538], ["H", 0.8333, 0.5, 0.2538], ["H", 0.0, 0.8333, 0.2538], ["H", 1.0, 0.3333, 0.2538], ["O", 0.1852, 0.8336, 0.6322], ["O", 0.9786, 0.625, 0.9123], ["O", 0.3534, 0.2335, 0.6319], ["Si", 0.972, 0.7996, 0.702], ["O", 0.9862, 0.3642, 0.8468], ["O", 0.1337, 0.8709, 0.7115], ["O", 0.2267, 0.5351, 0.789], ["O", 0.1381, 0.7959, 0.7649], ["Si", 0.0454, 0.0987, 0.927], ["O", 0.6745, 0.1742, 0.7249], ["O", 0.3569, 0.95, 0.9171], ["O", 0.6847, 0.741, 0.8183], ["Si", 0.8767, 0.8745, 0.8854], ["O", 0.1341, 0.2362, 0.8675], ["Si", 0.7587, 0.5729, 0.7449], ["O", 0.7864, 0.0125, 0.8089], ["O", 0.888, 0.6884, 0.7268], ["O", 0.1788, 0.3641, 0.9606], ["O", 0.7871, 0.4449, 0.7527], ["O", 0.9115, 0.5489, 0.8551], ["O", 0.8723, 0.9344, 0.8547], ["O", 0.8697, 0.6734, 0.9597], ["O", 0.355, 0.8743, 0.7295], ["O", 0.2266, 0.2814, 0.7687], ["O", 0.6467, 0.3796, 0.9661], ["Si", 0.6186, 0.6004, 0.7986], ["O", 0.1085, 0.4263, 0.6923], ["Si", 0.3315, 0.8229, 0.6424], ["O", 0.6747, 0.0133, 0.9282], ["O", 0.6561, 0.9798, 0.7602], ["O", 0.8669, 0.7276, 0.8802], ["Si", 0.4567, 0.3282, 0.8339], ["O", 0.8323, 0.2047, 0.9654], ["O", 0.7222, 0.853, 0.9626], ["O", 0.3425, 0.81, 0.6755], ["O", 0.3112, 0.2586, 0.8171], ["O", 0.3105, 0.6809, 0.6284], ["Si", 0.4484, 0.0502, 0.8233], ["Si", 0.1278, 0.491, 0.7245], ["O", 0.6036, 0.3389, 0.694], ["Si", 0.6583, 0.2945, 0.902], ["O", 0.8555, 0.0879, 0.7212], ["O", 0.4184, 0.9496, 0.8541], ["Al", 0.1953, 0.9556, 0.7811], ["O", 0.5083, 0.7353, 0.9302], ["O", 0.7241, 0.4551, 0.8926], ["O", 0.4972, 0.5105, 0.6287], ["Si", 0.2957, 0.8376, 0.9411], ["O", 0.5832, 0.1639, 0.8819], ["Si", 0.667, 0.8632, 0.9319], ["O", 0.1412, 0.8001, 0.956], ["O", 0.2563, 0.4742, 0.8408], ["Si", 0.0153, 0.7828, 0.6406], ["O", 0.7461, 0.2387, 0.6724], ["Si", 0.1098, 0.3266, 0.8428], ["O", 0.4762, 0.0695, 0.688], ["O", 0.1287, 0.6363, 0.721], ["Si", 0.4631, 0.8253, 0.8533], ["Si", 0.2867, 0.3826, 0.9367], ["O", 0.7871, 0.1249, 0.6271], ["O", 0.502, 0.2092, 0.8332], ["Si", 0.3692, 0.6609, 0.9114], ["O", 0.4233, 0.4103, 0.679], ["Si", 0.2648, 0.2239, 0.8792], ["O", 0.9389, 0.6475, 0.6191], ["Si", 0.7445, 0.8931, 0.8324], ["O", 0.9251, 0.4726, 0.8003], ["Al", 0.3146, 0.4794, 0.7674], ["O", 0.0161, 0.9827, 0.9034], ["O", 0.7827, 0.2844, 0.9182], ["Si", 0.0878, 0.3373, 0.6643], ["Si", 0.6994, 0.0389, 0.7282], ["O", 0.6273, 0.5394, 0.7238], ["Si", 0.4973, 0.3014, 0.9511], ["O", 0.2191, 0.2317, 0.9174], ["O", 0.6284, 0.8939, 0.8539], ["O", 0.9906, 0.9068, 0.6288], ["O", 0.0927, 0.0252, 0.7942], ["O", 0.0174, 0.1755, 0.6699], ["Si", 0.8737, 0.5884, 0.8849], ["O", 0.5806, 0.4721, 0.8214], ["O", 0.3907, 0.8648, 0.9697], ["Si", 0.8105, 0.169, 0.9328], ["O", 0.7971, 0.2309, 0.7802], ["O", 0.2728, 0.5051, 0.7342], ["Si", 0.2564, 0.1942, 0.7413], ["O", 0.3918, 0.7267, 0.8806], ["O", 0.0458, 0.0519, 0.9587], ["O", 0.0699, 0.2373, 0.8141], ["O", 0.9689, 0.7243, 0.6715], ["O", 0.1355, 0.1507, 0.7196], ["Si", 0.6247, 0.2066, 0.6953], ["Al", 0.9801, 0.0784, 0.7014], ["Si", 0.9861, 0.6447, 0.946], ["O", 0.7374, 0.6257, 0.7755], ["O", 0.9491, 0.1676, 0.9208], ["O", 0.4324, 0.4111, 0.9528], ["O", 0.2861, 0.0828, 0.7557], ["Si", 0.8187, 0.2679, 0.6426], ["O", 0.9903, 0.373, 0.6432], ["Si", 0.7058, 0.0696, 0.7889], ["O", 0.275, 0.0861, 0.8788], ["Si", 0.3795, 0.3788, 0.6463], ["O", 0.144, 0.629, 0.8313], ["O", 0.4124, 0.3473, 0.8667], ["Si", 0.1857, 0.792, 0.7334], ["Si", 0.4389, 0.9168, 0.7004], ["O", 0.4784, 0.5576, 0.782], ["O", 0.0014, 0.4041, 0.7476], ["O", 0.7492, 0.8446, 0.9061], ["O", 0.4037, 0.3164, 0.73], ["Si", 0.8815, 0.3917, 0.7695], ["O", 0.2574, 0.6851, 0.9289], ["O", 0.7809, 0.3609, 0.6212], ["Si", 0.2623, 0.596, 0.8197], ["O", 0.5725, 0.0443, 0.8076], ["O", 0.3811, 0.1584, 0.9656], ["Al", 0.406, 0.0451, 0.8858], ["O", 0.4591, 0.9612, 0.6287], ["Si", 0.1683, 0.1886, 0.7987], ["Si", 0.9849, 0.4998, 0.8321], ["O", 0.3156, 0.4947, 0.9124], ["O", 0.4091, 0.7384, 0.8247], ["O", 0.2227, 0.3751, 0.6405], ["O", 0.002, 0.5252, 0.9618], ["O", 0.518, 0.2705, 0.9194], ["O", 0.5861, 0.9216, 0.7062], ["O", 0.3029, 0.9719, 0.8089], ["Si", 0.5133, 0.405, 0.7063], ["O", 0.9187, 0.9039, 0.6949]]}, "definitions": "The barrier for holes is the channel's valence edge less the insulator's, and that for electrons is the insulator's conduction edge less the channel's. By our own rule, the glass's valence edge passes over one filled level for every 20 anions, which in oxides usually puts it 0.2 to 0.7 eV under the highest, and with nitrogen can put it further. Its conduction edge passes over up to as many empty levels that are spread over fewer than ten atoms.", "notes_on_the_results": {"known_limit": "Against 12 measured cases on GaN and SiC, ten of this method's conduction edges were within about 0.8 eV, as often high as low. MgO's was about 3 eV too low, and that of an oxide of Al and Ti 1.5 eV too high. So a change in the barrier for electrons between insulators was no better than predicting none. "}, "run_times": ["r²SCAN and HSE06 on the channel's crystal (4 atoms): 11 s on 16 vCPUs (Intel Xeon).", "melt, quench and vibrations of the glass with PET-MAD, 6 runs (118 atoms): 2,426 to 2,746 s each on 4 vCPUs (AMD EPYC).", "r²SCAN relaxation of the glass in the DFT code, 6 runs (118 atoms): 82 to 181 s each on 16 vCPUs (AMD EPYC, Intel Xeon).", "levels of the glass in the DFT code, once with HSE06 and twice with dielectric-dependent PBE0, 6 runs (118 atoms): 219 to 574 s each on 16 vCPUs (AMD EPYC, Intel Xeon).", "melt and quench of the insulator on the channel with PET-MAD, 10 runs (298 atoms): 605 to 1,744 s each on 16 vCPUs (AMD EPYC, Intel Xeon).", "r²SCAN relaxation of the stack in the DFT code, 10 runs (388 atoms): 229 to 1,072 s each on 16 vCPUs (AMD EPYC, Intel Xeon)."]}